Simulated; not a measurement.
{"material": "amorphous Hf₅₃Zr₄₇ oxide", "family": "optical oxide films and glasses", "design": {"base": "Hf", "second": "Zr", "second_percent": 47, "third": null, "third_percent": 0, "fourth": null, "fourth_percent": 0}, "nominal_atomic_percent": {"Hf": 17.67, "O": 66.67, "Zr": 15.67}, "method": "The learned potential PET-MAD-S 1.6 cooled 6 melts of about 102 atoms (starting temperature 4100 to 4500 K) at 91 to 280 K/ps, with its pressure corrected to DFT's, to 45% of their starting temperature, and then to 300 K in a few ps. r²SCAN+rVV10 then relaxed each glass's atoms and volume at 0 K. Springs kept the hot anions from pairing. So fast a quench leaves more disorder than a real glass has, and the composition may really crystallise or unmix. VASP then calculated the cells in r²SCAN+rVV10 at one k-point, without spin. A cell counts as relaxed if no force is over 0.15 eV/Å. A learned potential proposes how the ions follow a strain or a field, and directions in which it slides are pinned. That can leave one cell's modulus a fifth too high. The moduli are Voigt's averages, an upper bound. Neighbours are counted within 1.32 times the cation's usual distance to its three nearest anions, and their means are over the cations. The mean bond length averages each kind of bond's median. The formation energy is from the elements' crystals and molecules, whose runs had their own cutoff and k-meshes, with no correction. The electrons' responses are plain r²SCAN's. The spectrum is of independent electrons on a finer mesh, with the empty bands raised by HSE06's shift. Tauc's line is fitted where α is 30,000 to 200,000 per cm, and no gap is given where it ends well below the cells' lowest transitions. The index is at 633 nm, from ε∞ in a finite field, with that spectrum's dispersion.", "check_against_measurements": {"summary": "Against measurements on dense films and bulk glasses of oxides and oxynitrides, this method's mean error, and its root-mean-square error in a change, were: density 1% low and 5% (45 cases); Young's modulus 18% low and 21% (29 cases); index 1% high and 3% (34 cases); dielectric constant κ 3% low and 37% (76 cases); Tauc gap 13% low and 23% (31 cases, and 1 with no value). Over amorphous materials of all sorts, they were 1% high and 2% for 50 bond lengths, and 1% high and 13% for 53 coordination numbers. No formation energy or thermal conductivity was compared.", "properties": {"density": {"bar": "met", "least_change_taken_as_resolved": "12%"}, "Young's modulus": {"bar": "missed, with an error in a change of 21% (23% among films), against a bar of 11% and 64% for predicting no change", "least_change_taken_as_resolved": "26%"}, "refractive index": {"bar": "missed, with an error in a change of 4.1% among films, against a bar of 3.5% and 19% for predicting no change", "least_change_taken_as_resolved": "7%"}, "dielectric constant κ": {"bar": "missed, with an error in a change of 37% (45% among films), against a bar of 15% and 90% for predicting no change", "least_change_taken_as_resolved": "57%"}, "Tauc gap": {"bar": "missed, with an error in a change of 23%, against a bar of 9% and 39% for predicting no change", "least_change_taken_as_resolved": "26%"}, "mean bond length": {"bar": "missed, with an error in a change of 2.7% among films, against a bar of 2% and 22% for predicting no change", "least_change_taken_as_resolved": "4%"}, "mean coordination number": {"bar": "missed, with an error in a change of 13% (15% among films), against a bar of 10% and 69% for predicting no change", "least_change_taken_as_resolved": "17%"}}}, "known_limit": "In the comparison with measurements, five of nine films with much La or Zr had a calculated κ of 1.6 to 1.8 times the measured one, though two of LaLuO₃ had a third too little. So a rise in κ that comes from adding either may not be real.", "density_g_per_cm3": {"mean": 7.594, "standard_error": 0.039, "cells": 6}, "youngs_modulus_gpa": {"mean": 143.501, "standard_error": 2.379, "cells": 6}, "refractive_index": {"mean": 2.145, "standard_error": 0.004, "cells": 4}, "static_dielectric_constant": {"mean": 21.931, "standard_error": 0.295, "cells": 4}, "tauc_gap_ev": {"mean": 5.161, "standard_error": 0.021, "cells": 4}, "mean_coordination": {"mean": 6.466, "standard_error": 0.034, "cells": 6}, "mean_bond_length_angstrom": {"mean": 2.113, "standard_error": 0.002, "cells": 6}, "formation_energy_ev_per_atom": {"mean": -3.696, "standard_error": 0.004, "cells": 6}, "reuss_lower_bound_on_youngs_modulus_gpa": 135.816, "neighbours": {"Hf": {"O": {"number": 6.426, "median_distance_angstrom": 2.099}}, "O": {"Hf": {"number": 1.701, "median_distance_angstrom": 2.099}, "Zr": {"number": 1.532, "median_distance_angstrom": 2.129}}, "Zr": {"O": {"number": 6.51, "median_distance_angstrom": 2.129}}}, "spectrum": {"note": "Near and below the gap it includes the defect states that so fast a quench leaves.", "photon_energy_ev": [4.2, 4.7, 5.2, 5.7, 6.2, 6.7, 7.2, 7.7, 8.2], "epsilon_2": [0.0, 0.0, 0.035, 0.418, 1.421, 2.989, 4.413, 5.364, 5.705]}, "notes_on_the_results": {"remarks": ["1 of the 6 melts showed Bragg peaks at first, and ended amorphous only when cooled again, faster.", "HSE06's highest filled and lowest empty levels at Γ, which may be a defect's, lie 4.86, 5.27, 4.94, 5.10 eV apart in the cells. It puts the six levels on each side of the gap 1.13 eV further apart, on average, than r²SCAN does.", "Tauc's line is fitted to the cells' mean r²SCAN spectrum of independent electrons, raised by that much, where α is 30,000 to 200,000 cm⁻¹. α first reaches 10,000 cm⁻¹ at 5.35 eV and 100,000 cm⁻¹ at 6.00 eV.", "The cells' own indices are 2.135, 2.144, 2.147, 2.152, and those cells' mean density is 7.616 g/cm³."]}, "run_times": ["melt and quench on the learned potential PET-MAD-S 1.6 (with VASP's single points, to correct its pressure), 4 runs (102 atoms): 6,492 to 8,487 s each on 4 vCPUs (AMD EPYC, Intel Xeon).", "r²SCAN+rVV10 relaxation in VASP, 6 runs (102 atoms): 265 to 737 s each on 16 vCPUs (AMD EPYC, Intel Xeon).", "r²SCAN response to a field in VASP, 4 runs (102 atoms): 1,062 to 2,627 s each on 16 vCPUs (AMD EPYC, Intel Xeon).", "r²SCAN+rVV10 force constants in VASP, 4 runs (102 atoms): 461 to 598 s each on 16 vCPUs (Intel Xeon).", "r²SCAN+rVV10 elastic constants in VASP, 6 runs (102 atoms): 840 to 8,031 s each on 16 vCPUs (AMD EPYC, Intel Xeon).", "HSE06 levels in VASP, 4 runs (102 atoms): 199 to 221 s each on 16 vCPUs (AMD EPYC).", "r²SCAN optical spectrum in VASP, 4 runs (102 atoms): 927 to 1,144 s each on 16 vCPUs (AMD EPYC).", "melt and quench on the learned potential PET-MAD-S 1.6, 2 runs (102 atoms): 3,666 to 9,513 s each on 4 vCPUs (AMD EPYC, Intel Xeon)."]}